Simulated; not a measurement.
{"formula": "Y2Rh4AlGe3", "space_group": "P-4m2", "property": "electric field gradients and quadrupole couplings", "method": {"name": "r²SCAN", "program": "dft", "known_error": "In our tests on 74 crystals, 83 quadrupole couplings of various elements lay typically 10% from the measured ones, and within 25% four times in five, though small ones can be far off."}, "notes": ["The gradients are for atoms at rest. Vzz is the tensor's principal value of largest size. A coupling is the size of eQVzz/h, for the isotope's tabulated quadrupole moment Q (Stone, IAEA, INDC(NDS)-0833, 2021). A site's number counts its element's sites in the structure's order."], "caution": "Some of these results are doubtful; see the notes after them.", "values": {"sites": {"Y": {"Vzz_1e21_V_per_m2": 2.82, "asymmetry": 0.61}, "Rh1": {"Vzz_1e21_V_per_m2": 2.23, "asymmetry": 0.0}, "Rh2": {"Vzz_1e21_V_per_m2": 2.73, "asymmetry": 0.0}, "Rh3": {"Vzz_1e21_V_per_m2": 4.13, "asymmetry": 0.59}, "Al": {"Vzz_1e21_V_per_m2": -1.28, "asymmetry": 0.0, "Vzz_axis": "along c", "isotope": "27Al", "quadrupole_coupling_size_MHz": 4.53, "highest_NQR_line_MHz": 1.36}, "Ge1": {"Vzz_1e21_V_per_m2": -2.78, "asymmetry": 0.0, "isotope": "73Ge", "quadrupole_coupling_size_MHz": 13.2, "highest_NQR_line_MHz": 2.19}, "Ge2": {"Vzz_1e21_V_per_m2": -4.87, "asymmetry": 0.11, "isotope": "73Ge", "quadrupole_coupling_size_MHz": 23.1, "highest_NQR_line_MHz": 3.84}}}, "structure": {"cell": {"a": 4.128, "c": 10.256}, "sites": [["Y", "2g", 0, 0.5, 0.25], ["Rh", "1a", 0, 0, 0], ["Rh", "1b", 0.5, 0.5, 0], ["Rh", "2g", 0, 0.5, 0.6343], ["Al", "1c", 0.5, 0.5, 0.5], ["Ge", "1d", 0, 0, 0.5], ["Ge", "2g", 0, 0.5, 0.8696]], "relaxed_in": "r²SCAN", "starting_structure": "a calculated one from the Alexandria database"}, "ground_state": {"method": "r²SCAN", "program": "dft", "energy_above_hull_meV_per_atom": 70, "magnetic_order": "none"}, "notes_on_the_results": {"notes": ["By Löwdin's projections, Al's p orbital along the axis of Vzz holds 0.82 electrons, and the two across it 0.67 each on average. These counts move charge from anions to cations, so they compare only between sites with like neighbours, and to about 0.03 electron. In our tests an imbalance of under 0.2 electron followed the gradient poorly.", "At Y, Rh1, Rh2, Rh3, Ge1 and Ge2, a coarser mesh of k-points may change the gradient by up to a quarter, or by 0.04 × 10²¹ V/m² where it is small."]}, "run_times": {"this_property": ["r²SCAN single point with electric field gradients (10 atoms, 2,250 k-points): 25 s on 16 vCPUs (AMD EPYC).", "r²SCAN single point with electric field gradients (10 atoms, 1,024 k-points): 62 s on 4 vCPUs (AMD EPYC).", "r²SCAN single point (10 atoms, 486 k-points): 52 s on 4 vCPUs (AMD EPYC).", "Together these used 14 vCPU-minutes."]}}